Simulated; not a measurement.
{"title": "Infrared bands of the groups that end GaAs(100)-(2×2), ending in As dimers with one H each", "sort": "a face's ending", "surface": "GaAs(100)-(2×2), ending in As dimers with one H each", "series": [{"series": "faces that are ended with H", "what_changes": "the surface", "here": "GaAs(100)-(2×2), ending in As dimers with one H each"}], "method": {"structures": "The slab was cut from the bulk crystal, with 9 atomic layers and a back of As dimers with one H each, which fills its bands. The lowest 4 layers and their H are held. r²SCAN+rVV10 in our DFT code relaxed the slab. The periodic cell is 11.30 by 11.30 Å at 90°, with about 10 Å of vacuum along z. For this record each method relaxed all but the 36 held atoms again, in that same cell, by our quasi-Newton optimiser on VASP's forces, to 0.015 eV/Å unless a doubt says otherwise.", "dft": "Plane-wave PAW DFT in VASP 6.6.1, with a cutoff of 520 eV, a 2×2 mesh of k-points shifted from Γ by 0.5 and 0.5 of a step, Gaussian smearing of 0.01 eV, a dipole correction, and no spin unless a note says so. The slab's As has no semicore shells, but for some or all of the atoms that move. A value is r²SCAN+rVV10's unless it names another method.", "vibrations": "Each method's force constants are from central differences of its forces, at ±0.03 Å, or ±0.015 Å for an H on C, N, O, F or another H. Only the atoms whose positions are listed move: the top's ending groups, and usually the atoms that hold them. The others are held in place, and atoms that a translation of the slab relates share their constants.", "bands": "A band gathers nearby modes with one assignment, and gives their summed intensity and their mean wavenumber, weighted by the intensities of r²SCAN+rVV10's modes. Another method's modes, and those with every moving H replaced by D, are matched by overlap, and left out where that is poor. Modes under 300 cm⁻¹ aren't given, nor the slab's own, nor most that are dark because like groups move out of phase. A band's coupling is the kinetic energy that the held neighbours would have as free masses, as a share of its own. It's stated from 4%, where the band is less sure, and the band is left out from 8%, or from 30% for a ligand's own motion. Some that are given still lie among the slab's own phonons, and would mix with them.", "assignments": "Our code makes the assignments, by each bond's share of the potential energy and the bends' kinetic energies. Shares are rough for bends, and for bonds in a ring or a bridge, so a name with a share under half is unsure too. “On” lists a group's bonded neighbours, and a dash says nothing of a bond's order. A force constant is the Cartesian one between the bond's two atoms, along the bond, and not a valence one.", "intensities": "An intensity is the usual double-harmonic one, per mole of cells, for only the named directions of the field. The normal one is from the slope of the whole cell's dipole, so it includes the slab's screening, and is that for a field in the vacuum. That slope is found from the forces in fields of ±0.1 V/Å. The in-plane one sums both directions, from PBEsol's Born charges by perturbation theory, with no dipole correction. These are rough on so few k-points, and what their sum misses zero by is taken off the slab's own heavy atoms. ", "anharmonicity": "“With anharmonicity” is an estimate for stretches of H, which takes each bond as a Morse oscillator whose exponent is from DFT's forces at ±0.06 Å, with one exponent for all of a carbon's H. It's rough for hydrogen-bonded groups."}, "known_errors": ["Against 31 measured bands of groups on semiconductors, r²SCAN+rVV10's wavenumbers (with anharmonicity for stretches of H, and otherwise harmonic) are a median 0.6% off, or 12 cm⁻¹, with 12 too high. 30 are within 6%, and the worst is 7% off. Of 23 differences of 20 cm⁻¹ or more between like bands, 23 have the right sign, and their median error is 30%. That passed our marks, which were a median of 2.5%, nine in ten within 6%, four signs in five, and differences to 50%.", "Intensities weren't checked on surfaces. In 21 measured bands of 8 small gases, r²SCAN+rVV10's are a median 18% off, and lie between 0.7 and 1.6 times the measured ones, which are themselves unsure by 10 to 20%.", "On 10 structures, letting one more shell of atoms move moved the bands above 1200 cm⁻¹ by a median of under 0.1% (at most 0.9%), and moved or split the lower ones by a median 0.7% (at most 7.4%). The former's intensities of over 10 km/mol changed by a median of under 1% (at most 87%).", "On 10 structures, a cutoff of 800 eV with finer grids (or on a metal a finer k-mesh and semicore shells) moved the bands above 1200 cm⁻¹ by a median 0.4% (at most 0.9%), and moved or split the lower ones by a median 0.2% (at most 2.1%). The former's intensities of over 10 km/mol changed by a median 3% (at most 25%).", "Wavenumbers are unscaled, and are for this one structure at rest, with its periodic images moving in phase. Overtones, Fermi resonances, line widths, temperature, other conformers and sites, and coupling to groups that are held are all left out."], "on_this_surface": {"moving_atoms": "As₄H₄", "modes_given": "12 of 24", "bands": [{"assignment": "As–H stretch of AsH on As and two Ga", "at": "As65 As67 As69 As71", "modes": 4, "harmonic_per_cm": {"r²SCAN+rVV10": 2176, "rev-vdW-DF2": 2078, "PBEsol": 2109}, "with_anharmonicity_per_cm": 2096, "harmonic_with_D_per_cm": 1549, "normal_intensity_km_per_mol": {"r²SCAN+rVV10": 39, "rev-vdW-DF2": 42, "PBEsol": 33}, "in_plane_intensity_km_per_mol": {"PBEsol": 48}, "bond_Å": {"r²SCAN+rVV10": 1.514, "rev-vdW-DF2": 1.53, "PBEsol": 1.525}, "force_constant_eV_per_Å2": 17.0}, {"assignment": "bend of AsH on As and two Ga", "at": "As65 As67 As69 As71", "modes": 4, "harmonic_per_cm": {"r²SCAN+rVV10": 630, "rev-vdW-DF2": 592, "PBEsol": 600}, "harmonic_with_D_per_cm": 449, "normal_intensity_km_per_mol": {"r²SCAN+rVV10": 0.2, "rev-vdW-DF2": 0.2, "PBEsol": 0.2}, "in_plane_intensity_km_per_mol": {"PBEsol": 410}}, {"assignment": "bend of AsH on As and two Ga", "at": "As65 As67 As69 As71", "modes": 4, "harmonic_per_cm": {"r²SCAN+rVV10": 546, "rev-vdW-DF2": 518, "PBEsol": 521}, "range_per_cm": [546, 554], "harmonic_with_D_per_cm": 392, "normal_intensity_km_per_mol": {"r²SCAN+rVV10": 0.0, "rev-vdW-DF2": 0.0, "PBEsol": 0.0}, "in_plane_intensity_km_per_mol": {"PBEsol": 1600}}], "agreement": "rev-vdW-DF2's wavenumbers lie a mean 5.2% below r²SCAN+rVV10's, and it agrees on the order of 1 of 1 pair of bands 20 to 200 cm⁻¹ apart. PBEsol's wavenumbers lie a mean 4.1% below r²SCAN+rVV10's, and it agrees on the order of 1 of 1 pair of bands 20 to 200 cm⁻¹ apart.", "positions_Å": "As65 10.48 3.64 16.97; As67 9.28 -0.82 16.97; As69 14.93 4.82 16.97; As71 4.83 -2.01 16.97; H77 10.16 3.98 18.41; H78 9.60 -1.17 18.41; H79 15.25 4.47 18.41; H80 4.51 -1.66 18.41"}, "run_times": ["r²SCAN+rVV10 relaxation in VASP, after a rough warm-up in PBEsol (80 atoms): 1,663 s on 32 vCPUs (AMD EPYC).", "r²SCAN+rVV10 force constants and dipole derivatives by finite differences in VASP, after a rough warm-up in PBEsol (80 atoms): 12,276 s on 32 vCPUs (AMD EPYC).", "r²SCAN+rVV10 forces in two fields along the normal in VASP, after a rough warm-up in PBEsol (80 atoms): 1,456 s on 32 vCPUs (AMD EPYC).", "rev-vdW-DF2 relaxation in VASP, after a rough warm-up in PBEsol (80 atoms): 1,477 s on 16 vCPUs (AMD EPYC).", "rev-vdW-DF2 force constants and dipole derivatives by finite differences in VASP, after a rough warm-up in PBEsol (80 atoms): 9,886 s on 16 vCPUs (AMD EPYC).", "rev-vdW-DF2 forces in two fields along the normal in VASP, after a rough warm-up in PBEsol (80 atoms): 1,604 s on 16 vCPUs (Intel Xeon).", "PBEsol relaxation in VASP, after a rough warm-up in PBEsol (80 atoms): 1,187 s on 16 vCPUs (AMD EPYC).", "PBEsol force constants and dipole derivatives by finite differences in VASP, after a rough warm-up in PBEsol (80 atoms): 7,876 s on 16 vCPUs (AMD EPYC).", "PBEsol Born charges by perturbation theory in VASP, after a rough warm-up in PBEsol (80 atoms): 7,617 s on 16 vCPUs (AMD EPYC).", "PBEsol forces in two fields along the normal in VASP, after a rough warm-up in PBEsol (80 atoms): 794 s on 16 vCPUs (Intel Xeon)."]}